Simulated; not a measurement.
{"formula": "La2NiAs2", "space_group": "P6_3/mmc", "property": "relaxed structure and formation energy", "method": {"name": "r²SCAN", "program": "dft", "known_error": "On compounds other than oxides and halides in our tests, it missed measured formation enthalpies by 0.06 eV per atom and volumes by 1.6% on average. Its competing phases and elements may have used any of our builds. Put on one zero, their energies agreed within 0.13 meV per atom in nine of ten, but about one magnetic run in fifty ended in another state."}, "notes": ["A learned potential took the relaxation's first steps, and DFT finished it. No distortion of lower symmetry was looked for, except any that an order of spins or orbitals brings, so the crystal may be unstable against one.", "The hull is built from a list of measured and predicted phases of these elements, in the same method. Most of those were relaxed by a learned potential and then loosely by DFT, which in a few left the potential's cell as it was.", "In our tests the cohesive energies of 22 transition metals missed by 0.4 eV per atom on average, and a compound carries its elements' errors in proportion.", "The states at the Fermi level are averaged over about 0.1 eV.", "A label such as As1 counts that element's sites, in the structure's order.", "The formation energy is relative to double hcp La, ferromagnetic fcc Ni and black As (not its usual form).", "Our list of phases has no other structure of this formula, so none was compared."], "values": {"formation_energy_eV_per_atom": -1.421, "energy_above_hull_meV_per_atom": 49, "cohesive_energy_eV_per_atom": 5.07, "band_gap_eV": 0.0, "states_at_fermi_level_per_eV_per_atom": 0.19, "unenhanced_sommerfeld_coefficient_mJ_per_K2_per_mol_of_atoms": 0.45, "density_g_per_cm3": 6.71, "volume_Å3_per_atom": 24.06, "magnetic_order": "none", "dimensions_of_bonding": 3, "is_polar": false, "nearest_neighbours_Å": {"Ni–As": 2.45, "La–As": 3.06}, "neighbours": {"La": "6 As (3 at 3.06 and 3 at 3.17 Å) and 3 Ni at 3.17 Å [LaAs₆ octahedron, angles 84 to 94°]", "Ni": "3 As at 2.45 Å and 6 La at 3.17 Å [NiAs₃ trigonal plane]", "As1": "6 La at 3.06 Å", "As2": "3 Ni at 2.45 Å and 6 La at 3.17 Å"}, "lowest_mixture_of_other_formulas": [{"formula": "LaAs", "space_group": "Fm-3m", "share_of_atoms": 0.8, "formation_energy_eV_per_atom": -1.838, "structure_is_from": "the Materials Project"}, {"formula": "Ni", "share_of_atoms": 0.2}], "energy_above_that_mixture_meV_per_atom": 49}, "structure": {"cell": {"a": 4.25, "c": 15.379}, "sites": [["La", "4f", "1/3", "2/3", 0.6191], ["Ni", "2b", 0, 0, 0.25], ["As", "2a", 0, 0, 0], ["As", "2c", "1/3", "2/3", 0.25]], "relaxed_in": "r²SCAN", "before_relaxation": {"source": "a calculated one from the Alexandria database", "space_group": "P6_3/mmc", "cell": {"a": 4.263, "c": 15.36}, "sites": [["La", "4f", "1/3", "2/3", 0.6189], ["Ni", "2b", 0, 0, 0.25], ["As", "2a", 0, 0, 0], ["As", "2c", "1/3", "2/3", 0.25]]}}, "notes_on_the_results": {"notes": ["Through its 6 As, La shares a face with 1 La, edges with 9 La and 3 Ni, and corners with 9 La (La–As–La 135 to 180°) and 3 Ni. Through its 3 As, Ni shares edges with 6 La, and corners with 6 La and 6 Ni (Ni–As–Ni 120°).", "The relaxed crystal is itself among the listed phases, one built by analogy with a form of Tb₂NiAs₂.", "No lower state came from starting with parallel spins.", "It has no gap, as the valence and conduction bands overlap, by at least 0.41 eV."]}, "run_times": {"relaxation_and_ground_state": ["The learned potential PET-OMat, first guess at the structure, which DFT may not use (10 atoms): 9 s on 4 vCPUs (AMD EPYC).", "r²SCAN single point, 5 runs (10 atoms): from 11 s (192 k-points, light settings) to 29 s (576 k-points) on 4 vCPUs (AMD EPYC), summing to 95 s.", "r²SCAN relaxation (10 atoms, 243 k-points, 5 steps): 10 s on 16 vCPUs (AMD EPYC).", "r²SCAN single point with band energies, 2 runs (10 atoms, 243 k-points): 13 s (bands at 108 k-points) and 16 s (bands at 258 k-points) on 16 vCPUs (AMD EPYC).", "r²SCAN single point with band energies (10 atoms, 243 k-points, bands at 8 k-points): 17 s on 4 vCPUs (AMD EPYC).", "Together these used 18 vCPU-minutes."]}}